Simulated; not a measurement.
{"formula": "FeRh4ZnGa2", "space_group": "P4/mmm", "property": "orbital make-up of the electronic states", "method": {"name": "r²SCAN, with Löwdin's projections of the states", "program": "our DFT code", "known_error": "In our tests on 61 crystals, our DFT code and VASP agreed within 0.05 eV on a centre and 1 point on a share nine times in ten, but another choice of orbitals often changes a share by 10 to 60% of itself, and typically moves a centre by 0.1 eV, or by 0.3 for an early metal's d and 0.7 for a metal's p."}, "notes": ["Our DFT code projects the states on free atoms' orbitals, made orthogonal by Löwdin's method, and our own script averages over energy, so counts and shares are approximate.", "A shell's centre is the mean energy of the middle 80% of its filled states, over all its element's atoms, and its marks are the means around their 10% and 90% points. Its count includes its share of the bonds, so a formally empty shell has one too.", "In our tests against measurement (in arXiv:1505.05245 and arXiv:2007.11150), r²SCAN put the d states of Zn and Cd 1.6 to 3.2 eV too high.", "Energies are from the Fermi level, and states are counted down to −12 eV, or −17 for Zn 3d, Ga 4s and Ga 4p. A shell may have gaps between its marks, so its centre is a mean and needn't be a level. Weight in a distant band can pull a mark far out, and the centre too.", "Densities of states are of both spins, and are converged to about 5%, except beside narrow peaks and in dips. Those at the Fermi level are averaged over about 0.1 eV, so beside a steep edge they take in its tail.", "The rest of the states lies in shells that aren't named, such as most elements' outer s, or in no orbital, as between the atoms. Most metals' empty p shells aren't projected on, so their neighbours' counts and shares take in part of that weight.", "The remaining notes are on the crystal's structure and ground state.", "r²SCAN can give a metal moments that are too large, or that the real one lacks, and can choose the wrong order."], "values": {"filled_shells": {"Fe 3d": {"electrons_per_atom": 6.4, "centre_eV": -3.96, "lower_mark_eV": -5.5, "upper_mark_eV": -1.5}, "Rh 4d": {"electrons_per_atom": 8.5, "centre_eV": -2.78, "lower_mark_eV": -5.3, "upper_mark_eV": -1.1}, "Zn 3d": {"electrons_per_atom": 10.0, "centre_eV": -7.3, "lower_mark_eV": -7.6, "upper_mark_eV": -6.3}, "Ga 4s": {"electrons_per_atom": 1.2, "centre_eV": -7.59, "lower_mark_eV": -9.2, "upper_mark_eV": -3.0}, "Ga 4p": {"electrons_per_atom": 2.3, "centre_eV": -4.15, "lower_mark_eV": -6.9, "upper_mark_eV": -1.4}}, "states_at_the_fermi_level_per_eV_per_atom": 0.15, "mean_states_per_eV_per_atom_in_ranges_from_the_fermi_level": {"−1.5 to 0 eV": 0.69, "−0.3 to 0 eV": 0.22, "0 to 0.3 eV": 0.14, "0 to 1.5 eV": 0.6}, "shares_at_the_fermi_level_percent": {"Rh 4d": 53, "Fe 3d": 16, "Ga 4p": 15, "Ga 4s": 3, "Zn 3d": 1, "the rest": 12}, "states_at_the_fermi_level_per_eV_per_atom_of_its_element": {"Fe 3d": 0.2, "Rh 4d": 0.16, "Zn 3d": 0.009, "Ga 4s": 0.021, "Ga 4p": 0.09}}, "structure": {"cell": {"a": 4.227, "c": 5.98}, "sites": [["Fe", "1a", 0, 0, 0], ["Rh", "4i", 0, 0.5, 0.2484], ["Zn", "1d", 0.5, 0.5, 0.5], ["Ga", "1b", 0, 0, 0.5], ["Ga", "1c", 0.5, 0.5, 0]], "relaxed_in": "r²SCAN", "starting_structure": "a calculated one from the Open Quantum Materials Database"}, "ground_state": {"method": "r²SCAN", "program": "our DFT code", "energy_above_hull_meV_per_atom": 0, "magnetic_order": "ferromagnetic"}, "notes_on_the_results": {"notes": ["Within 1.5 eV of the Fermi level the density of states, per eV and atom and averaged over about 0.1 eV, is highest (1.43) at the lower end of that range. Within 1.5 eV of the Fermi level it is lowest (0.14) at +0.15 eV."]}, "run_times": {"this_property": ["Our DFT code, r²SCAN single point with density of states (8 atoms, 486 k-points, 2,816-point k-mesh for the density of states, spin-polarised): 34 s on 16 vCPUs (AMD EPYC)."]}}